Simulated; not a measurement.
{"material": "amorphous SiO₂/largely crystalline HfO₂ with an oxide layer of 50% Ge and 50% Mo", "family": "dipole layers between amorphous silica and largely crystalline hafnia", "design": {"dopant": "Mo", "codopant": "Ge", "share": 50}, "added_cations_1e14_per_cm2": {"Ge": 3.63, "Mo": 3.63}, "method": "Learned potentials made this structure. NEP89 quenched the two films, and PET-MAD relaxed them, and then, with every mass set to 25 u, melted the middle of the stack at 5000 K, held it at 3200 K for 4.5 ps, cooled it to 1400 K in 9 ps and then to 100 K, and relaxed it. r²SCAN at 500 eV (PAW, Γ point, dipole correction) then relaxed it for up to 12 steps, towards 0.12 eV/Å. Atoms tagged 0 stayed where the potentials put them, and those tagged 2 moved as one body. The undoped stacks' and crystalline oxides' values were calculated beforehand in the DFT code, with the same PAW files. A threshold shift is the vacuum step of a blank, which is the same stack with a layer of HfO₂, less this stack's.", "check_against_measurements": "This method missed its check: for six elements, differences between mean shifts were 0.32 V off, where 0.25 was allowed and predicting no change gives 0.44. That supports a large change's direction, and not its size. The other quantities are unchecked. No measured shift was compared for Ge. No measured shift was compared for Mo.", "limits": "There is no silicon channel, gate metal or fixed charge, and the layer was put at the interface by hand. The potentials have no explicit long-range electrostatics. PET-MAD's energies favour large dipoles more than r²SCAN's do, so it probably exaggerates differences between layers. The slab's free faces can set its gap. The melt's height is fixed by an assumed volume for each oxide, which the added thickness mostly repeats.", "note": "This is one small glass. Its step scatters from glass to glass by 0.6 to 1.2 V, depending on the layer, so only the mean of many is a prediction. A state's shares are as the DFT code divides it among the atoms, and another division would give other shares.", "zero_of_the_shifts": "The blank only adds HfO₂ to HfO₂, which should shift nothing, yet its vacuum step lies 0.26 ± 0.05 V from that of the stack with no layer, for an unknown cause. So the zero of these shifts is unsure by about that much, and those from the blank were mostly more negative than the measured ones.", "threshold_shift_of_all_cells_V": {"mean": -0.362, "standard_error": 0.067, "cells": 127, "mean_from_the_stack_with_no_layer": -0.097}, "r2SCAN": {"vacuum_step_hafnia_less_silica_eV": -1.023, "slab_gap_eV": 3.379, "highest_filled_state_shares": {"Si": 0.0, "O": 0.95, "Hf": 0.05, "Mo": 0.0, "Ge": 0.0}, "lowest_empty_state_shares": {"Si": 0.01, "O": 0.42, "Hf": 0.0, "Mo": 0.55, "Ge": 0.01}, "threshold_shift_V": -0.772, "largest_force_left_eV_per_angstrom": 0.108, "dopants": {"Ge": {"effective_coordination_number": 3.99, "oxygen_bond_angstrom": 1.748, "share_of_its_oxygens_on_Si": 0.38, "share_of_its_oxygens_on_Hf": 0.08}, "Mo": {"effective_coordination_number": 3.73, "oxygen_bond_angstrom": 1.765, "share_of_its_oxygens_on_Si": 0.06, "share_of_its_oxygens_on_Hf": 0.31}}, "Si_O_Si_bridges": 45, "oxygens_on_one_Si": 6, "O_O_bonds": 0}, "structure_from_the_learned_potentials": {"cell_angstrom": [10.5, 10.5, 30.0], "elements": "Si O O Si O O Si O O O O O O O O O O O Si Si O Si O O O O Si Si O O Si O O Si Si O Si O Si Si O O O O Si Si O O O O O O O Si Si O O O Si Si Si O O Si O O O Si O O O Si O O O O Hf O O O O Hf O O O O Hf O O O O O O Hf O Hf O O Hf O O O O Hf Hf Hf Hf Hf O Hf Hf Hf Hf O Hf Hf Hf O Hf O O O O Hf O Hf O O O O O O O O O O Hf O O Hf O Hf O O O O Mo O O O Mo O Mo O Mo O O O O O O Ge O Ge O Ge O O O O O Ge", "tags": "0010011010001101100100001001101110110010011110000110110111001001011101011112112111121122221212222122122211212111212211221112211122121222112221121111111111111111111111111111", "positions_angstrom": [[9.808, 4.388, 6.068], [6.827, 3.411, 7.862], [9.73, 6.395, 11.989], [0.954, 9.727, 6.516], [6.502, 7.398, 5.52], [4.857, 6.885, 9.981], [2.99, 4.494, 9.199], [2.878, 5.903, 8.424], [8.596, 7.483, 9.83], [0.759, 0.532, 5.53], [5.803, 4.938, 6.072], [9.678, 7.114, 7.524], [5.369, 4.635, 12.612], [6.8, 6.612, 11.459], [9.866, 4.404, 7.683], [2.973, 8.39, 9.119], [9.58, 0.978, 12.437], [4.779, 7.23, 7.357], [6.358, 0.833, 6.504], [8.819, 0.098, 11.279], [8.28, 4.0, 5.674], [10.03, 7.358, 5.96], [0.396, 3.266, 5.576], [7.738, 0.859, 7.402], [6.311, 4.2, 10.25], [0.888, 8.255, 5.834], [6.811, 3.658, 6.266], [9.72, 7.663, 10.99], [1.106, 10.235, 10.037], [4.859, 0.7, 7.22], [0.063, 3.699, 9.02], [5.121, 8.303, 12.315], [3.225, 6.304, 13.062], [3.263, 0.778, 7.654], [5.796, 3.18, 9.123], [3.033, 4.59, 10.822], [3.914, 7.117, 8.7], [10.159, 9.804, 7.538], [5.93, 0.318, 10.726], [6.037, 6.415, 6.715], [4.265, 3.652, 8.681], [0.902, 5.128, 14.939], [5.826, 1.617, 9.717], [1.621, 3.888, 8.686], [5.797, 7.791, 10.945], [0.844, 1.93, 6.38], [7.196, 6.24, 7.874], [6.655, 10.052, 5.523], [10.175, 5.834, 5.394], [4.649, 0.313, 11.756], [9.792, 4.566, 10.15], [2.39, 1.992, 6.944], [0.712, 7.729, 10.357], [4.008, 9.482, 12.424], [7.415, 8.677, 5.917], [9.255, 9.072, 11.633], [0.35, 2.272, 9.874], [2.978, 1.157, 9.237], [9.21, 0.554, 8.049], [8.287, 7.394, 8.292], [1.611, 1.279, 10.181], [6.299, 2.237, 5.659], [8.869, 8.301, 5.273], [1.885, 8.824, 10.24], [10.222, 1.77, 7.58], [0.745, 1.741, 14.333], [7.271, 0.451, 11.607], [6.621, 4.986, 11.623], [7.6, 8.695, 7.559], [8.967, 0.41, 9.665], [2.43, 9.941, 7.184], [9.576, 4.787, 11.745], [7.849, 2.361, 18.299], [4.466, 3.139, 18.952], [6.183, 5.503, 21.008], [6.256, 9.065, 24.716], [6.099, 4.377, 19.189], [1.149, 0.4, 19.079], [2.757, 9.068, 24.718], [6.403, 2.805, 20.539], [9.562, 7.997, 20.402], [10.009, 9.641, 19.236], [0.349, 7.343, 16.601], [4.502, 6.662, 22.714], [9.992, 4.62, 17.222], [2.758, 0.324, 21.093], [4.5, 2.664, 24.29], [9.754, 6.626, 24.675], [1.004, 9.387, 22.905], [2.754, 3.813, 24.727], [7.223, 7.771, 18.47], [6.251, 1.371, 24.661], [9.494, 9.624, 17.304], [2.754, 0.002, 23.184], [0.996, 1.416, 22.705], [6.256, 0.002, 23.188], [4.5, 1.412, 22.704], [8.036, 5.233, 19.263], [9.755, 0.006, 23.191], [9.756, 9.07, 24.723], [2.732, 5.561, 21.009], [4.505, 9.385, 22.899], [8.004, 1.415, 22.709], [4.506, 7.918, 24.294], [1.033, 1.748, 20.579], [8.002, 1.491, 20.579], [1.001, 2.664, 24.295], [2.781, 4.321, 19.302], [6.249, 3.813, 24.718], [1.006, 6.997, 20.614], [7.937, 6.79, 20.597], [9.915, 4.377, 19.318], [8.007, 7.918, 24.295], [6.322, 8.076, 20.779], [6.252, 5.253, 23.194], [2.753, 5.254, 23.2], [4.499, 6.972, 20.609], [9.818, 5.55, 21.08], [1.005, 7.92, 24.3], [9.752, 1.374, 24.665], [2.39, 4.75, 17.229], [2.778, 8.103, 20.989], [5.527, 7.691, 16.207], [9.754, 5.256, 23.201], [8.007, 6.664, 22.713], [2.802, 9.55, 19.536], [9.881, 0.302, 21.047], [2.817, 3.538, 13.446], [8.005, 4.138, 22.908], [8.008, 9.387, 22.902], [4.422, 8.366, 19.063], [2.754, 6.625, 24.671], [1.169, 8.401, 19.101], [2.75, 1.371, 24.656], [1.003, 4.14, 22.913], [6.257, 6.623, 24.665], [4.533, 1.762, 20.548], [9.582, 2.776, 20.551], [4.499, 4.136, 22.903], [8.002, 2.667, 24.295], [9.751, 3.815, 24.727], [6.11, 9.575, 19.296], [2.803, 2.84, 20.832], [1.0, 6.667, 22.717], [1.051, 7.838, 13.941], [1.994, 1.648, 11.712], [7.341, 1.483, 16.779], [8.294, 7.43, 15.766], [0.134, 3.875, 12.536], [4.503, 5.641, 19.098], [0.911, 5.522, 16.575], [2.687, 8.982, 11.635], [6.88, 6.966, 16.878], [9.837, 9.561, 14.567], [2.696, 7.638, 14.217], [2.837, 7.138, 15.838], [3.53, 9.356, 13.977], [6.506, 5.257, 17.165], [0.98, 5.71, 19.108], [6.055, 9.238, 10.141], [6.168, 0.295, 21.033], [9.776, 0.772, 14.196], [8.042, 4.43, 12.178], [3.632, 4.709, 12.461], [1.069, 3.161, 19.09], [1.343, 2.696, 12.976], [4.454, 0.355, 19.109], [6.571, 10.466, 17.268], [8.043, 10.352, 19.407], [8.562, 1.398, 15.33], [6.096, 2.431, 16.182], [9.706, 8.528, 15.994]]}, "structure_after_r2SCAN": {"cell_angstrom": [10.5, 10.5, 30.0], "elements": "Si O O Si O O Si O O O O O O O O O O O Si Si O Si O O O O Si Si O O Si O O Si Si O Si O Si Si O O O O Si Si O O O O O O O Si Si O O O Si Si Si O O Si O O O Si O O O Si O O O O Hf O O O O Hf O O O O Hf O O O O O O Hf O Hf O O Hf O O O O Hf Hf Hf Hf Hf O Hf Hf Hf Hf O Hf Hf Hf O Hf O O O O Hf O Hf O O O O O O O O O O Hf O O Hf O Hf O O O O Mo O O O Mo O Mo O Mo O O O O O O Ge O Ge O Ge O O O O O Ge", "tags": "0010011010001101100100001001101110110010011110000110110111001001011101011112112111121122221212222122122211212111212211221112211122121222112221121111111111111111111111111111", "positions_angstrom": [[9.808, 4.388, 6.068], [6.827, 3.411, 7.862], [9.719, 6.456, 11.982], [0.954, 9.727, 6.516], [6.502, 7.398, 5.52], [4.848, 6.944, 9.998], [3.004, 4.506, 9.216], [2.878, 5.903, 8.424], [8.623, 7.545, 9.82], [0.759, 0.532, 5.53], [5.803, 4.938, 6.072], [9.678, 7.114, 7.524], [5.417, 4.717, 12.615], [6.823, 6.66, 11.42], [9.866, 4.404, 7.683], [2.956, 8.39, 9.073], [9.613, 1.145, 12.32], [4.779, 7.23, 7.357], [6.358, 0.833, 6.504], [8.851, 0.162, 11.264], [8.28, 4.0, 5.674], [10.03, 7.358, 5.96], [0.396, 3.266, 5.576], [7.738, 0.859, 7.402], [6.314, 4.246, 10.241], [0.888, 8.255, 5.834], [6.811, 3.658, 6.266], [9.735, 7.729, 10.996], [1.133, 10.265, 10.071], [4.859, 0.7, 7.22], [0.069, 3.726, 9.032], [5.213, 8.412, 12.322], [3.294, 6.425, 13.039], [3.263, 0.778, 7.654], [5.804, 3.212, 9.125], [3.072, 4.663, 10.83], [3.914, 7.117, 8.7], [10.159, 9.804, 7.538], [5.979, 0.363, 10.697], [6.037, 6.415, 6.715], [4.265, 3.652, 8.681], [0.847, 5.484, 14.723], [5.873, 1.653, 9.691], [1.634, 3.892, 8.719], [5.821, 7.85, 10.936], [0.844, 1.93, 6.38], [7.196, 6.24, 7.874], [6.655, 10.052, 5.523], [10.175, 5.834, 5.394], [4.689, 0.403, 11.706], [9.79, 4.614, 10.134], [2.39, 1.992, 6.944], [0.736, 7.766, 10.379], [4.076, 9.575, 12.379], [7.415, 8.677, 5.917], [9.286, 9.143, 11.636], [0.341, 2.286, 9.863], [2.988, 1.166, 9.228], [9.21, 0.554, 8.049], [8.287, 7.394, 8.292], [1.623, 1.317, 10.174], [6.299, 2.237, 5.659], [8.869, 8.301, 5.273], [1.913, 8.848, 10.226], [10.222, 1.77, 7.58], [0.79, 1.908, 14.276], [7.298, 0.479, 11.606], [6.655, 5.038, 11.608], [7.6, 8.695, 7.559], [8.969, 0.421, 9.648], [2.43, 9.941, 7.184], [9.596, 4.853, 11.73], [7.606, 3.053, 17.953], [4.378, 3.853, 18.748], [6.091, 6.248, 20.787], [6.156, 9.834, 24.488], [5.997, 5.093, 18.97], [1.011, 1.121, 18.846], [2.658, 9.837, 24.49], [6.32, 3.534, 20.315], [9.441, 8.722, 20.164], [9.887, 10.345, 19.013], [0.207, 7.759, 16.373], [4.402, 7.431, 22.485], [9.913, 5.13, 17.021], [2.642, 1.064, 20.857], [4.401, 3.434, 24.062], [9.654, 7.395, 24.446], [0.904, 10.156, 22.676], [2.654, 4.582, 24.499], [6.968, 8.469, 18.117], [6.152, 2.141, 24.432], [9.325, 10.075, 17.119], [2.655, 0.771, 22.956], [0.897, 2.186, 22.477], [6.156, 0.772, 22.96], [4.4, 2.181, 22.476], [7.937, 5.987, 19.009], [9.656, 0.776, 22.962], [9.656, 9.839, 24.494], [2.622, 6.316, 20.789], [4.405, 10.154, 22.67], [7.905, 2.185, 22.48], [4.406, 8.688, 24.066], [0.92, 2.457, 20.36], [7.882, 2.197, 20.359], [0.902, 3.434, 24.066], [2.688, 5.015, 19.115], [6.149, 4.582, 24.489], [0.914, 7.708, 20.362], [7.829, 7.51, 20.381], [9.811, 5.101, 19.102], [7.907, 8.688, 24.067], [6.239, 8.811, 20.497], [6.153, 6.022, 22.965], [2.653, 6.023, 22.972], [4.398, 7.717, 20.374], [9.728, 6.29, 20.846], [0.905, 8.69, 24.071], [9.652, 2.143, 24.437], [2.293, 5.166, 17.038], [2.671, 8.849, 20.751], [5.316, 8.2, 15.794], [9.654, 6.025, 22.973], [7.908, 7.434, 22.484], [2.681, 10.28, 19.301], [9.761, 1.03, 20.823], [2.883, 3.636, 13.437], [7.905, 4.908, 22.679], [7.909, 10.156, 22.674], [4.299, 9.093, 18.823], [2.655, 7.395, 24.443], [1.055, 9.116, 18.868], [2.65, 2.14, 24.427], [0.904, 4.909, 22.684], [6.158, 7.392, 24.437], [4.441, 2.486, 20.325], [9.428, 3.49, 20.28], [4.4, 4.905, 22.674], [7.903, 3.436, 24.066], [9.652, 4.585, 24.499], [5.987, 10.305, 19.017], [2.714, 3.565, 20.628], [0.9, 7.436, 22.489], [1.042, 8.058, 13.626], [2.058, 1.742, 11.674], [7.211, 2.096, 16.467], [8.11, 7.908, 15.542], [0.203, 3.978, 12.486], [4.395, 6.361, 18.887], [0.856, 5.964, 16.338], [2.803, 8.988, 11.569], [6.638, 7.549, 16.604], [9.843, 9.865, 14.426], [2.639, 7.818, 14.069], [2.617, 7.392, 15.722], [3.518, 9.511, 13.901], [6.312, 5.837, 16.951], [0.906, 6.411, 18.846], [6.077, 9.285, 10.107], [6.066, 1.024, 20.795], [9.762, 1.065, 14.093], [8.07, 4.47, 12.161], [3.688, 4.822, 12.466], [0.961, 3.884, 18.946], [1.424, 2.816, 12.924], [4.34, 1.085, 18.883], [6.383, 11.122, 17.001], [7.93, 11.093, 19.127], [8.555, 1.797, 15.146], [6.055, 3.0, 15.658], [9.545, 8.927, 15.866]]}, "run_times": ["melt and quench of 2 cells with the learned potential PET-MAD, 64 runs (172 atoms): 2,213 to 8,244 s each on 4 vCPUs (AMD EPYC, Intel Xeon).", "r²SCAN relaxation, 128 runs (172 atoms): 115 to 1,035 s each on 16 vCPUs (AMD EPYC, Intel Xeon).", "HSE06 single point, 4 runs (172 atoms): 483 to 725 s each on 16 vCPUs (AMD EPYC, Intel Xeon)."]}